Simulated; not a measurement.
{"film": "amorphous InGaZnO₄ of low density (4.75 g/cm³)", "defect": "one added H", "series": "Added H atoms in amorphous InGaZnO₄ of low density (4.75 g/cm³), from site to site", "method": "Plane-wave PAW DFT in our DFT code, at the one k-point (¼, ¼, ¼) and at the film's own fixed lattice. r²SCAN found the structures, with the middle of a smooth cutoff at 330 eV in the searches and then at 540 eV. HSE06, DD-PBE0 and HISS are single points at those structures, at 510 eV. DD-PBE0 has 1/ε∞ = 0.337 of exact exchange, by the film's calculated ε∞, and HISS is a double range-separated hybrid. An even number of electrons was relaxed without spin, and then tested for a lower magnetic state in r²SCAN, but in the hybrids only at saddles with a narrow gap. \"HSE06, relaxed\" is no single point, but has each structure converged again in HSE06. At each charge DFT relaxed starting structures about the site, and for a full shell that stayed there a learned potential proposed more. The lowest form at the site was taken, which needn't be the lowest in the cell. Where hops were searched, it then settled, step by step, into any lower minimum that it reaches with its electrons kept, either over less than 0.2 eV or, if that minimum is no hop away, by a way no higher than its lowest hop. Values are for the settled form unless they say otherwise. H was searched throughout one sphere, of radius 3.5 Å about an O, so its forms lie at different places. At +1 it's a hydroxyl. At −1 it was searched as H⁻ on metal, and separately as a hydroxyl beside two electrons that metals trap within 4.2 Å of the H, and a level takes the lower of those in each method unless it says otherwise. That second search mostly began by drawing two metals together as the O between them made way. It had no learned potential, hops or settling, so how fast its form arises is unknown, and charge 0 wasn't started from it. A formation energy has the Fermi level at the conduction edge, counts O from ½O₂ and H from ½H₂ at rest, and has Kumagai and Oba's correction for a charge's images. A level (q/q′) is the Fermi level at which those charges tie. Levels are counted from the same method's conduction edge in the perfect cell, with its atoms at rest, so a negative one is in the gap and a positive one in the band. That edge is at Γ, from a 2×2×2 mesh. Electrons that spread over more than a quarter of the atoms are the band's, and give no value. Atoms' shares and charges, lengths and harmonic wavenumbers are r²SCAN's. A free energy adds the ideal gas and three modes for each atom that comes or goes, and no other change in the film's vibrations or edges. To see whether the glass itself had relaxed, each full shell's form was undone, with any missing O put back in the best of up to 25 holes. A form one hop away wasn't, and may include such a gain. It's the end of one of the lowest few hops, and others may end lower. In, Ga and Zn count as bonded to O within 2.65, 2.35 and 2.5 Å, and to H within 2.45, 2.2 and 2.25. A bond to O is broken or made if it passes that by 0.15 Å on both sides. Coordinates are in Å from the O, the vacant site, the H or the middle of two H.", "film's_making": "The film is modelled by 8 cubic, periodic and stoichiometric cells of 168 atoms, with no surface and no hydrogen of their own. A learned potential cooled each from a melt, at 10 K/ps from 1,900 to 700 K, in a swollen box that it then released, which left it less dense, with wider voids. r²SCAN relaxed the cells to zero pressure, though a cube keeps a shear stress of about 1 GPa, and aged them: it put a vacancy (neutral, and +2) or a proton at each O, or a hydride beside each metal atom, relaxed, undid that and relaxed again, and kept any form that was over 0.04 eV lower with no O–O or metal–metal bond. A wider search can still find lower ones. A sputtered or ALD film isn't made so, and its structure may differ.", "known_errors": "At 34 sites r²SCAN's search was repeated with twice the effort and another seed. Of their 60 forms, 49 kept their energy within 0.05 eV. Seven came out lower, by up to 0.4 eV (about 30% of r²SCAN's gap), and four higher, by up to 0.75. Forms in five compositions were relaxed again in cells eight times as large, in r²SCAN at the lower cutoff and with no new search. Some bare vacancies then gave their electrons to the band, and fell by 0.4 to 1.5 eV (30% of r²SCAN's gap or more), so the small cell can hold forms that a film wouldn't. They were all three neutral ones whose filled level lay within 0.3 eV of the conduction edge, three of 13 from there to 0.7, and seven of nine at +1 within 0.6, but none of 13 deeper forms. With electrons kept at the defect, 39 levels moved by 0.05 eV (root mean square; 4% of that gap), and 81 formation energies by 0.06, but 20 others, in which more than five atoms move over 0.5 Å, by 0.18 (15%). At the same structures, 16 r²SCAN levels differed in VASP by 0.04 eV, and 40 formation energies by 0.07 (root mean squares; 3 and 5% of the gap). From each method's conduction edge, 29 levels lay on average 0.57 eV higher in r²SCAN than in the RPA with G₀W₀'s edge, and 0.40 higher in HSE06 (19 and 14% of G₀W₀'s gap). DD-PBE0's and HISS's differed from the RPA's by 2 and 5% of it (root mean squares), though their gaps are 17% wider. Those tests were made before the hydroxyl was searched at −1. With about twice the starts its energy stayed within 0.05 eV at 17 of 24 sites, fell at six, by up to 0.3 eV (about 25% of r²SCAN's gap), and rose at one, by 0.4. A site then also starts from the whole cell's other minima, which lowered about one in eight, by a median of 0.3 eV and up to 1.2. Others may be missed by as much. In cells eight times as large, 20 forms with two electrons trapped beside one H were relaxed again too. Five of the nine whose filled level lay over r²SCAN's conduction edge or within 0.3 eV of it gave them to the band, but none of 11 deeper ones. With their electrons kept, their levels moved by 0.05 eV (root mean square; 3% of r²SCAN's gap). With the hydroxyl, 13 r²SCAN levels differed in VASP by 0.02 eV (2% of the gap), and 11 lay on average 0.57 eV over the RPA's, HSE06's 0.36 over, DD-PBE0's 0.04 under and HISS's 0.06 over (19, 12, 1 and 2% of G₀W₀'s gap). The correction for images puts its whole charge at the H, which by a model of two point charges lowers its level by about 0.02 eV.", "lab_check": "We found no measured thermodynamic level or formation energy of this defect in an amorphous film, so those and their trends with composition are unchecked. r²SCAN and HSE06 make H a shallow donor in crystalline ZnO, In₂O₃ and β-Ga₂O₃, as H or muonium is observed to be, while DD-PBE0 and HISS put its (+1/−1) level 0.3 eV under β-Ga₂O₃'s conduction edge. In dense amorphous InGaZnO₄ each method makes the lowest H⁺ stabler than the lowest H⁻ up to the conduction edge, in all eight cells, and in HSE06 no neutral atom was stable at any of 58 sites, as measured carriers and muons imply. A hydroxyl beside two trapped electrons, which was searched after that check, is stabler than the cell's lowest H⁺ at the edge in one of them in DD-PBE0 and HISS, and in none in r²SCAN or HSE06. With no bar set, H⁻'s filled level there (at the 50 or so sites where it stood out from the valence band) was on average 27% shallower in HSE06 than a measured state that grows with H but may be OH's, and 3 to 6% deeper in HISS and DD-PBE0. Five of hydrogen's harmonic wavenumbers in crystalline ZnO and In₂O₃ were 5.3% from measured ones in r²SCAN (root mean square, with the stretches' anharmonicity taken out), which just misses our bar of 5%. HSE06's gap of amorphous InGaZnO₄ is 21% under measured ones, and DD-PBE0's and HISS's are 8 to 9% over.", "cell": {"atoms": "In24 Ga24 Zn24 O96", "side_Å": 13.71, "film's_density_g/cm³": 4.75}, "site": "cell 4, site 166, an O that was chosen at random, apart from its cell's others", "cell's_gap_eV": {"r²SCAN": 1.08, "HSE06": 2.24, "DD-PBE0": 3.78, "HISS": 3.04, "HSE06, relaxed": 2.31}, "calculated_static_permittivity_in_the_correction": 8.0, "charges": [{"charge": "+1", "starting_structures": "49, of which 2 went to another place or bonding", "hydrogen_is": "a hydroxyl", "hydrogen": [{"nearest_O_Å": 0.973, "next_O_Å": 2.43, "between_those_O_Å": 3.32, "nearest_O's_metals": "Ga at 1.92 Å (4 O), In at 2.15 Å (5 O)", "Bader_charge_e": 0.63}], "from_the_chosen_site_Å": 3.47, "film's_change": {"furthest_move": "Zn by 0.55 Å", "move_over_0.5_Å": "1 Zn", "bonds_made": "1 Zn–O"}, "atoms_within_3.5_Å_xyz": "H 0.00 0.00 0.00; O -0.74 0.51 0.38; O 0.92 -1.64 -1.54; O -0.86 -2.22 0.81; Ga -0.72 0.99 2.24; In -1.23 2.50 -0.25; O 2.50 -1.00 0.91; Ga -0.37 -2.71 -0.87; Zn -2.46 -1.14 1.19; O 2.10 2.35 0.85; O 0.82 0.74 3.12; Zn 2.74 -1.91 -0.76; O 2.87 1.27 -1.47; O -2.06 -0.11 2.80; O 0.31 3.13 -1.50; O -0.91 2.77 1.92", "H's_wavenumbers_cm⁻¹": [3630, 839, 668], "formation_energy_eV": {"r²SCAN": -0.74, "HSE06": -0.53, "DD-PBE0": 0.07, "HISS": -0.25, "HSE06, relaxed": -0.49}, "of_which_the_images'_correction_in_r²SCAN_eV": 0.17, "to_add_for_a_free_energy_eV": {"for its H, against 0.05 bar of H₂": {"100 °C": 0.43, "250 °C": 0.55}}}, {"charge": "0", "searched_without": "any start from the hydroxyl beside trapped electrons, which with one electron may be a form too, and the lowest", "starting_structures": "2, of which 1 trapped their charge elsewhere in the film and 1 gave electrons to the conduction band", "no_form": "r²SCAN found none here, and the hybrids weren't tried."}, {"charge": "−1", "searched_as": "H⁻ on metal", "starting_structures": "45, of which 12 went to another place or bonding and 2 gave electrons to the conduction band", "hydrogen_is": "H on metal", "hydrogen": [{"nearest_O_Å": 2.683, "its_metals": "Zn at 1.68 Å (3 O), In at 1.99 Å (4 O)", "Bader_charge_e": -0.45}], "from_the_chosen_site_Å": 5.21, "film's_change": {"furthest_move": "Zn by 1.20 Å", "move_over_0.5_Å": "1 Zn, 1 Ga and 2 O", "bonds_broken": "1 Ga–O and 1 Zn–O", "bonds_made": "1 Ga–O"}, "atoms_within_3.5_Å_xyz": "H 0.00 0.00 0.00; Zn -0.55 -0.50 1.50; In 0.59 1.21 -1.46; O 2.50 0.50 -0.83; O -2.24 -1.30 0.82; O -0.74 2.63 -0.74; O -0.61 0.83 2.98; O 0.32 -1.83 2.68; O -0.32 -3.17 -0.74; O -0.38 0.55 -3.20; In -2.18 -2.27 -1.02; Ga 2.98 1.37 0.77; O 2.14 1.06 2.42; Zn -2.54 2.18 -0.84", "H's_wavenumbers_cm⁻¹": [1501, 635, 576], "highest_filled_Kohn–Sham_level_with_over_8%_on_H,_where_near_or_over_the_valence_edge_eV": {"DD-PBE0": -3.92, "HISS": -3.16, "HSE06, relaxed": -2.44}, "formation_energy_eV": {"r²SCAN": 0.59, "HSE06": 0.47, "DD-PBE0": -0.11, "HISS": 0.18, "HSE06, relaxed": 0.44}, "of_which_the_images'_correction_in_r²SCAN_eV": 0.16, "to_add_for_a_free_energy_eV": {"for its H, against 0.05 bar of H₂": {"100 °C": 0.28}}}, {"charge": "−1", "searched_as": "a hydroxyl beside two trapped electrons", "starting_structures": "94, of which 27 gave electrons to the conduction band, 26 went to another place or bonding and 5 trapped their charge elsewhere in the film, but the structure given came from the searches for H⁻ and its hops", "hydrogen_is": "a hydroxyl", "hydrogen": [{"nearest_O_Å": 0.975, "next_O_Å": 1.91, "between_those_O_Å": 2.73, "nearest_O's_metals": "Ga at 1.83 Å (4 O), Zn at 2.01 Å (4 O)", "Bader_charge_e": 0.6}], "trapped_electrons": {"of_the_highest_filled_level": "In with 3 O has 31% (and gains 0.87 e), In with 5 O has 8% (and gains 0.15 e)", "closest_of_those_metals": "In–In at 3.06 Å, against 4.81 in the perfect film"}, "from_the_chosen_site_Å": 3.41, "film's_change": {"furthest_move": "In by 1.57 Å", "move_over_0.5_Å": "1 In", "bonds_broken": "1 In–O"}, "atoms_within_3.5_Å_xyz": "H 0.00 0.00 0.00; O 0.52 0.77 -0.29; O -1.01 -1.43 -0.77; O -1.39 -0.03 1.76; Ga 1.14 0.28 -1.94; Zn -0.85 2.24 -0.21; In -0.82 -2.08 1.40; O 1.69 -1.55 -1.76; Zn -0.13 1.17 2.68; O 1.41 -1.92 1.77; In -2.60 -0.28 -1.55; Ga 0.10 -2.57 -1.72; O -2.28 1.81 -1.35; O -0.09 0.12 -3.35; O 1.86 0.82 2.70; O -0.63 2.85 1.71", "H's_wavenumbers_cm⁻¹": [3556, 982, 744], "trapped_electrons'_Kohn–Sham_level_eV": {"r²SCAN": -0.33, "HSE06": -0.88, "DD-PBE0": -2.12, "HISS": -1.29, "HSE06, relaxed": -0.98}, "formation_energy_eV": {"r²SCAN": 0.09, "HSE06": -0.1, "DD-PBE0": -0.62, "HISS": -0.22, "HSE06, relaxed": -0.14}, "of_which_the_images'_correction_in_r²SCAN_eV": 0.14, "to_add_for_a_free_energy_eV": {"for its H, against 0.05 bar of H₂": {"100 °C": 0.44}}, "relaxed_at_+1,_in_r²SCAN_at_the_lower_cutoff": {"over_the_form_given_at_+1_eV": 1.28, "film's_furthest_atom_from_its_first_place_Å": 0.62}}], "level_(+1/−1)_from_the_conduction_edge_eV": {"r²SCAN": 0.42, "HSE06": 0.21, "DD-PBE0": -0.34, "HISS": 0.01, "HSE06, relaxed": 0.17}, "that_level_with_each_form_at_−1_eV": {"searched as H⁻ on metal": {"r²SCAN": 0.66, "HSE06": 0.5, "DD-PBE0": -0.09, "HISS": 0.22, "HSE06, relaxed": 0.47}, "searched as a hydroxyl beside two trapped electrons": {"r²SCAN": 0.42, "HSE06": 0.21, "DD-PBE0": -0.34, "HISS": 0.01, "HSE06, relaxed": 0.17}}, "stable_charge_at_the_conduction_edge,_before_any_hop": {"r²SCAN": "+1", "HSE06": "+1", "DD-PBE0": "−1", "HISS": "+1", "HSE06, relaxed": "+1"}, "those_methods_agree_on_it": false, "notes": ["In the first form at −1, it settled outside the places or the bonding that were searched, and the values are for where it went."], "note_on_the_runs": "A run of rough relaxations has up to four, with the time of all and the steps of the longest.", "run_times": ["rough r²SCAN relaxations of a search, in our DFT code, 29 runs (168 to 169 atoms): 51 to 893 s each on 8 vCPUs (AMD EPYC, Intel Xeon).", "relaxations with a learned potential, and not DFT, 2 runs (169 atoms): 5 to 6 s each on one shared H100.", "rough r²SCAN relaxations of a search, in our DFT code, 29 runs (168 to 169 atoms): 242 to 3,514 s each on 4 vCPUs (AMD EPYC, Intel Xeon).", "r²SCAN relaxation and single point, in our DFT code, 3 runs (169 atoms): 233 to 532 s each on 8 vCPUs (AMD EPYC, Intel Xeon).", "single points in HSE06, DD-PBE0, HISS, with the search for lower states, in our DFT code (169 atoms): 57 s on one H200.", "HSE06 relaxation and single point, in our DFT code (169 atoms): 25 s on one H200.", "r²SCAN force constants by finite differences, in our DFT code, 3 runs (169 atoms): 321 to 950 s each on 8 vCPUs (AMD EPYC, AMD EPYC 9755, Intel Xeon).", "single points in HSE06, DD-PBE0, HISS, with the search for lower states, in our DFT code, 3 runs (168 to 169 atoms): 44 to 69 s each on one H100.", "HSE06 relaxation and single point, in our DFT code, 3 runs (168 to 169 atoms): 25 to 27 s each on one H100.", "the molecule H₂ in each method, in our DFT code (2 atoms): 55 s on one H200.", "rough r²SCAN relaxations of a search, in our DFT code (168 atoms): 8 s on one H200.", "r²SCAN relaxation and single point, in our DFT code (168 atoms): 14 s on one H200.", "single points in r²SCAN, HSE06, DD-PBE0, HISS, with the search for lower states, in our DFT code (168 atoms): 135 s on one H200.", "single points in HSE06, with the search for lower states, in our DFT code (168 atoms): 42 s on one H200."]}